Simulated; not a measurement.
{"formula": "CaTa4O11", "space_group": "P6_322", "property": "relaxed structure and ground state", "method": {"name": "r²SCAN+D3", "program": "dft", "in_general": "The crystal is relaxed with density functional theory in a plane-wave PAW code, using r²SCAN+D3, with spin. That is r²SCAN, a meta-GGA functional, with the D3(BJ) correction for dispersion forces. DFT starts from a learned potential's guess (PET-MAD or PET-OMat) where that lies near the starting structure, and from the starting structure too where the guess goes far. A few collinear magnetic orders are tried wherever a moment survives, and the relaxation keeps the starting symmetry unless such an order lowers it. All this is at 0 K, for perfectly ordered crystals, without zero-point energy, spin–orbit coupling or a Hubbard U. D3 adds an attraction between pairs of atoms, whose strength goes by their elements and their numbers of neighbours. It is used with Becke–Johnson damping and without its three-body term. D4 has one, but its pair terms differ too, since they depend on charges and have other fitted numbers. In the binding between layers, chains or molecules, that difference outweighed the triples in about half of 38 crystals that we compared. For some elements the pairs' strength can change abruptly with the number of neighbours, which put steps of up to 75 meV per atom in the energies of their measured crystals as we scaled the cells. Such steps turned up with Cr, Mn, Fe, Co, Ni, Ge, Mo, Tc, Ru, Pd, In, Sn, W, Re, Tl and Pb, though seldom with some of them."}, "values": {"volume_Å3_per_atom": 12.79, "density_g_per_cm3": 7.63, "formation_energy_eV_per_atom": -3.226, "band_gap_eV": 4.11, "least_direct_gap_eV": 4.18, "magnetic_order": "none"}, "structure": {"cell": {"a": 6.207, "c": 12.264}, "sites": [["Ca", "2c", "1/3", "2/3", 0.25], ["Ta", "2d", "1/3", "2/3", 0.75], ["Ta", "6g", 0.641, 0, 0], ["O", "4f", "1/3", "2/3", 0.0344], ["O", "6g", 0.2463, 0, 0], ["O", "12i", 0.0541, 0.433, 0.656]], "relaxed_in": "r²SCAN+D3", "starting_structure": "a measured one from the Crystallography Open Database", "before_relaxation": {"space_group": "P6_322", "cell": {"a": 6.217, "c": 12.271}, "sites": [["Ca", "2c", "1/3", "2/3", 0.25], ["Ta", "2d", "1/3", "2/3", 0.75], ["Ta", "6g", 0.6411, 0, 0], ["O", "4f", "1/3", "2/3", 0.038], ["O", "6g", 0.25, 0, 0], ["O", "12i", 0.059, 0.43, 0.656]]}}, "measured": ["Measured at an unlisted temperature: a = 6.217 Å and c = 12.271 Å (Isobe et al., Acta Crystallographica B 31, 908, 1975; COD 2106525). The relaxed volume is 0.4% smaller. In the measured cell, the relaxed fractional coordinates put every atom within 0.05 Å of its measured place."], "notes_on_the_results": {"notes": ["Relaxed CaTa₄O₁₁: space group P6_322, 32 atoms in the primitive cell, 12.79 Å³ per atom, 7.63 g/cm³", "Neighbours: Ca has 8 O (6 at 2.45 and 2 at 2.64 Å). Ta1 has 6 O at 1.98 Å [TaO₆ octahedron, angles 81 to 101°]. Ta2 has 7 O (6 at 1.96 to 2.04 and 1 at 2.45 Å) [TaO₇ pentagonal bipyramid]. O1 has 3 Ta at 2.04 Å and 1 Ca at 2.64 Å. O2 has 3 Ta (2 at 1.97 and 1 at 2.45 Å, the nearest two 156° apart). O3 has 2 Ta at 1.96 and 1.98 Å (137° apart) and 1 Ca at 2.45 Å. The shortest Ta–Ta distance is 3.45 Å and Ca–Ta 3.58 Å.", "Formation energy: −3.226 eV per atom, from fcc Ca (space group Fm-3m), bcc Ta (space group Im-3m) and O₂ molecules.", "Magnetism: no moments survive from a start with parallel spins.", "Band gap (r²SCAN+D3): 4.11 eV, indirect, from A to a point near k = (0.32, 0.32, 0.2). The least direct gap is 4.18 eV, at a point near k = (0, 0, 0.25). Here k is in the reciprocal axes of the conventional cell."]}, "run_times": {"this_calculation": ["The learned potential PET-MAD, first guess at the structure, which DFT may not use (32 atoms): 18 s on 4 vCPUs (AMD EPYC).", "r²SCAN+D3 single point, 2 runs (32 atoms): 35 s (32 k-points, spin-polarised) and 45 s (108 k-points) on 4 vCPUs (AMD EPYC).", "r²SCAN+D3 relaxation (32 atoms, 32 k-points, 6 steps): 27 s on 16 vCPUs (Intel Xeon).", "r²SCAN+D3 single point with band energies, 2 runs (32 atoms, 32 k-points): 13 s (bands at 21 k-points) and 20 s (bands at 41 k-points) on 16 vCPUs (AMD EPYC).", "r²SCAN+D3 single point with band energies (32 atoms, 32 k-points, bands at 12 k-points): 26 s on 4 vCPUs (AMD EPYC).", "s-dftd3, D3 dispersion energies at several volumes (32 atoms): 1 s on 4 vCPUs (Intel Xeon).", "Together these used 24 vCPU-minutes."]}}